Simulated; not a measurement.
{"material": "amorphous Ga₀.₇La₀.₃O₁.₅ on Si", "family": "amorphous insulators on silicon, germanium and other cubic channels", "design": {"channel": "Si", "host": "Ga", "guest": "La", "share": 0.3, "nitrogen": 0}, "what": "one periodic stack of amorphous Ga₀.₇La₀.₃O₁.₅ and Si(001), with two interfaces", "formula": "Ga35La15O91Si88", "method": "A stack is periodic, with two abrupt interfaces on Si(001), and has no native oxide, interlayer, hydrogen or fixed charge. The insulator has just enough extra anions to take the electrons of the faces' cut bonds. The insulator was melted and quenched between the faces by the learned potential PET-MAD, with every mass set to 25 u, under restraints that keep the channel whole, its back bonds free of anions, the anions apart and the film unpolarised. Then r²SCAN relaxed it for up to about eight steps at one k-point, with the channel's inner planes held, and lined up the two sides by the potentials at their atoms. The insulator's edges are medians over 6 cells of the glass alone, which PET-MAD quenched and r²SCAN relaxed. They are from PBE0 with 1/ε∞ of exact exchange, in one snapshot of PET-MAD's zero-point and 300 K vibrations. The channel's edges are HSE06's at r²SCAN's lattice, with the valence edge raised as spin–orbit coupling raises r²SCAN's. The code is our DFT code, but for the channel's lattice and spin–orbit shift and the glass's ε∞, which are VASP's.", "check_against_measurements": {"summary": "This method failed its check, against internal photoemission from one group on 12 channels and photoemission from seven groups on silicon. Between channels, a change in the insulator's conduction edge over the channel's valence edge was 0.68 eV off (root mean square), where 0.5 was allowed and predicting no change gives 0.70. A change of insulator was 0.69 eV off for electrons, against 0.64, and 0.87 for holes, against 0.92. Without silica, both were about twice as far off as predicting no change. Against internal photoemission, the conduction edges of insulators other than silica lay 0.5 eV too low on silicon, on average, and 0.5 eV too high on germanium. Barriers for holes were 0.7 eV too high on average, and Al₂O₃'s and HfO₂'s on silicon 0.9 to 2.3 eV too high. Nine of the alloy channels weren't compared, SiGe among them. The channel's gap, which the barrier for electrons subtracts, is unchecked, as are the density, the permittivity and the bonds.", "properties": {}}, "caveats": ["The potential feels no long-range field, and it sets where the ions near the interface end up, and so the interface's dipole. Melting eight pairs again in r²SCAN moved their mean barriers by up to 0.7 eV, and the standard errors leave that out.", "A stack has a gap if r²SCAN gives it over 0.3 eV at its one k-point. The others are averaged in, and the mean is unsound if they are the majority.", "By our own rule, a cell is partly crystallised if its cations' strongest Bragg peak is over half a perfect crystal's. Glassy ones have 0.15 to 0.4 of it, and some lie between.", "The hybrid's gaps of these glasses can miss those of real films by about 2 eV either way. Silica's is 9.9 eV against a measured 8.9 (Afanas'ev and Stesmans, 2000)."], "this_stack": {"electron_barrier_ev": 0.181, "hole_barrier_ev": 3.767, "r2scan_gap_at_one_k_point_ev": 0.805}, "mean_of_all_stacks": {"electron_barrier_ev": 0.481, "hole_barrier_ev": 3.467, "percent_with_a_gap": 90.0}, "partly_crystallised": false, "strongest_bragg_peak_of_the_cations": 0.15, "mean_atom_of_the_channel_faces": {"bonds_to_insulator_anions": 2.0, "bonds_to_insulator_cations": 0.0, "bonds_along_the_face": 0.0, "share_with_under_four_bonds": 0.0}, "largest_force_left_ev_angstrom": 0.059, "quench_ps": 14.4, "structure_from_learned_potential": {"lattice_angstrom": [[10.88, 0.0, 0.0], [0.0, 10.88, 0.0], [0.0, 0.0, 33.026]], "sites_fractional": [["Si", 0.0244, 0.0132, 0.4119], ["Si", 0.2173, 0.2316, 0.408], ["Si", 0.9925, 0.4778, 0.4087], ["Si", 0.2725, 0.7712, 0.4145], ["Si", 0.4822, 0.9758, 0.4114], ["Si", 0.7798, 0.2771, 0.4105], ["Si", 0.538, 0.506, 0.4173], ["Si", 0.729, 0.73, 0.4155], ["Si", 0.1199, 0.3693, 0.3653], ["Si", 0.3729, 0.1228, 0.3716], ["Si", 0.1317, 0.8728, 0.3709], ["Si", 0.3787, 0.6148, 0.3776], ["Si", 0.6318, 0.3751, 0.3698], ["Si", 0.8765, 0.1196, 0.3725], ["Si", 0.6236, 0.8671, 0.3715], ["Si", 0.8782, 0.6292, 0.3736], ["Si", 0.9933, 0.2438, 0.3276], ["Si", 0.251, 1.0, 0.329], ["Si", 0.0006, 0.7514, 0.3306], ["Si", 0.2536, 0.5006, 0.3309], ["Si", 0.4996, 0.2495, 0.3306], ["Si", 0.7478, 0.9973, 0.331], ["Si", 0.4958, 0.7424, 0.3311], ["Si", 0.7544, 0.5049, 0.3297], ["Si", 0.125, 0.125, 0.2882], ["Si", 0.375, 0.375, 0.2882], ["Si", 0.125, 0.625, 0.2882], ["Si", 0.375, 0.875, 0.2882], ["Si", 0.625, 0.125, 0.2882], ["Si", 0.875, 0.375, 0.2882], ["Si", 0.625, 0.625, 0.2882], ["Si", 0.875, 0.875, 0.2882], ["Si", 0.0, 0.0, 0.2471], ["Si", 0.25, 0.25, 0.2471], ["Si", 0.0, 0.5, 0.2471], ["Si", 0.25, 0.75, 0.2471], ["Si", 0.5, 0.0, 0.2471], ["Si", 0.75, 0.25, 0.2471], ["Si", 0.5, 0.5, 0.2471], ["Si", 0.75, 0.75, 0.2471], ["Si", 0.125, 0.375, 0.2059], ["Si", 0.375, 0.125, 0.2059], ["Si", 0.125, 0.875, 0.2059], ["Si", 0.375, 0.625, 0.2059], ["Si", 0.625, 0.375, 0.2059], ["Si", 0.875, 0.125, 0.2059], ["Si", 0.625, 0.875, 0.2059], ["Si", 0.875, 0.625, 0.2059], ["Si", 0.0, 0.25, 0.1647], ["Si", 0.25, 0.0, 0.1647], ["Si", 0.0, 0.75, 0.1647], ["Si", 0.25, 0.5, 0.1647], ["Si", 0.5, 0.25, 0.1647], ["Si", 0.75, 0.0, 0.1647], ["Si", 0.5, 0.75, 0.1647], ["Si", 0.75, 0.5, 0.1647], ["Si", 0.125, 0.125, 0.1235], ["Si", 0.375, 0.375, 0.1235], ["Si", 0.125, 0.625, 0.1235], ["Si", 0.375, 0.875, 0.1235], ["Si", 0.625, 0.125, 0.1235], ["Si", 0.875, 0.375, 0.1235], ["Si", 0.625, 0.625, 0.1235], ["Si", 0.875, 0.875, 0.1235], ["Si", 0.0004, 0.9991, 0.0841], ["Si", 0.2566, 0.247, 0.082], ["Si", 0.0016, 0.5, 0.0805], ["Si", 0.2522, 0.7478, 0.0815], ["Si", 0.5013, 0.9983, 0.08], ["Si", 0.7494, 0.2501, 0.0812], ["Si", 0.5028, 0.4983, 0.0828], ["Si", 0.7519, 0.7466, 0.0807], ["Si", 0.1351, 0.376, 0.0415], ["Si", 0.3806, 0.1258, 0.0374], ["Si", 0.1255, 0.8776, 0.0428], ["Si", 0.3841, 0.625, 0.0409], ["Si", 0.624, 0.3755, 0.0395], ["Si", 0.8784, 0.1221, 0.0424], ["Si", 0.6244, 0.8688, 0.0384], ["Si", 0.8785, 0.6232, 0.0369], ["Si", 0.0321, 0.2235, 0.0047], ["Si", 0.2326, 0.0136, 1.0], ["Si", 0.9812, 0.782, 0.9999], ["Si", 0.2767, 0.4874, 0.9997], ["Si", 0.4811, 0.277, 0.9951], ["Si", 0.7685, 0.9822, 0.0013], ["Si", 0.525, 0.7196, 0.995], ["Si", 0.7328, 0.5123, 0.9969], ["O", 0.9093, 0.7006, 0.6811], ["Ga", 0.7519, 0.9964, 0.7015], ["La", 0.2666, 0.2366, 0.7041], ["Ga", 0.9444, 0.7361, 0.7363], ["O", 0.9505, 0.6076, 0.8204], ["O", 0.5781, 0.2813, 0.8521], ["O", 0.3337, 0.2517, 0.894], ["O", 0.8426, 0.3604, 0.7052], ["Ga", 0.9842, 0.9938, 0.8611], ["Ga", 0.7108, 0.4636, 0.7155], ["O", 0.8812, 0.3828, 0.4206], ["O", 0.3595, 0.9119, 0.6059], ["O", 0.0782, 0.3418, 0.6782], ["O", 0.9614, 0.9561, 0.4525], ["O", 0.8104, 0.7606, 0.7689], ["Ga", 0.754, 0.7083, 0.656], ["O", 0.6622, 0.5823, 0.6784], ["O", 0.599, 0.2547, 0.5234], ["O", 0.3994, 0.7544, 0.8693], ["O", 0.0625, 0.5937, 0.6191], ["O", 0.2087, 0.7358, 0.4567], ["O", 0.0571, 0.1288, 0.8795], ["O", 0.1996, 0.5616, 0.5304], ["O", 0.9484, 0.0144, 0.8075], ["La", 0.4817, 0.4625, 0.6471], ["O", 0.5447, 0.0347, 0.4518], ["Ga", 0.5745, 0.1819, 0.6431], ["O", 0.1073, 0.6012, 0.8792], ["O", 0.6469, 0.7121, 0.8238], ["Ga", 0.7803, 0.6214, 0.805], ["O", 0.9879, 0.6897, 0.5087], ["O", 0.4308, 0.4997, 0.8664], ["Ga", 0.5528, 0.112, 0.8269], ["O", 0.8655, 0.0642, 0.7384], ["La", 0.2862, 0.6829, 0.5846], ["O", 0.373, 0.8596, 0.7049], ["Ga", 0.9181, 0.2881, 0.6617], ["O", 0.2086, 0.7557, 0.8015], ["O", 0.5615, 0.3758, 0.7193], ["O", 0.8681, 0.876, 0.9853], ["O", 0.7833, 0.2242, 0.8977], ["O", 0.0489, 0.5991, 0.7415], ["O", 0.0493, 0.8396, 0.872], ["O", 0.5312, 0.4278, 0.4606], ["O", 0.7317, 0.247, 0.457], ["O", 0.1315, 0.3252, 0.8233], ["Ga", 0.864, 0.3297, 0.9327], ["La", 0.3029, 0.1503, 0.5898], ["O", 0.4103, 0.7639, 0.5372], ["O", 0.8614, 0.9173, 0.5274], ["O", 0.7709, 0.45, 0.9539], ["Ga", 0.4894, 0.2144, 0.9014], ["O", 0.2042, 0.7586, 0.6572], ["O", 0.4684, 0.7446, 0.9504], ["O", 0.082, 0.1342, 0.589], ["O", 0.8485, 0.9519, 0.895], ["Ga", 0.1252, 0.62, 0.4841], ["La", 0.2531, 0.6752, 0.7307], ["Ga", 0.1922, 0.401, 0.5476], ["O", 0.6057, 0.0888, 0.5984], ["O", 0.4378, 0.1135, 0.7282], ["O", 0.1286, 0.1178, 0.9899], ["O", 0.1445, 0.1325, 0.7589], ["Ga", 0.9257, 0.554, 0.8755], ["La", 0.9139, 0.5409, 0.5641], ["O", 0.9988, 0.8848, 0.6198], ["La", 0.79, 0.9436, 0.5927], ["Ga", 0.027, 0.0087, 0.7571], ["Ga", 0.9195, 0.8244, 0.4859], ["Ga", 0.6699, 0.3764, 0.4908], ["Ga", 0.7218, 0.0615, 0.9084], ["O", 0.7688, 0.7954, 0.4584], ["O", 0.2011, 0.0487, 0.66], ["O", 0.6373, 0.9274, 0.7377], ["Ga", 0.4668, 0.9503, 0.7394], ["O", 0.3003, 0.2832, 0.5354], ["O", 0.6909, 0.9998, 0.8182], ["O", 0.6338, 0.3268, 0.6166], ["O", 0.2749, 0.9413, 0.9603], ["O", 0.7659, 0.6946, 0.5992], ["O", 0.5661, 0.0663, 0.8846], ["Ga", 0.1509, 0.4659, 0.6466], ["O", 0.8201, 0.1626, 0.5553], ["O", 0.2412, 0.4117, 0.6026], ["O", 0.2982, 0.3435, 0.7639], ["O", 0.9089, 0.1173, 0.6548], ["O", 0.1233, 0.1217, 0.4244], ["O", 0.066, 0.51, 0.449], ["Ga", 0.0051, 0.2607, 0.8533], ["Ga", 0.2941, 0.9043, 0.6582], ["Ga", 0.0379, 0.7432, 0.6469], ["O", 0.3722, 0.3784, 0.9837], ["O", 0.663, 0.1402, 0.688], ["O", 0.8658, 0.2587, 0.817], ["Ga", 0.9627, 0.2419, 0.5721], ["O", 0.6313, 0.6209, 0.4292], ["O", 0.6227, 0.8949, 0.5454], ["La", 0.5759, 0.6431, 0.8906], ["O", 0.7532, 0.4938, 0.8525], ["O", 0.3915, 0.0566, 0.5345], ["O", 0.0376, 0.7621, 0.954], ["O", 0.9877, 0.2883, 0.9639], ["Ga", 0.0474, 0.0406, 0.6354], ["O", 0.5444, 0.2422, 0.9526], ["O", 0.7348, 0.4927, 0.524], ["O", 0.6507, 0.1988, 0.7808], ["O", 0.0564, 0.8632, 0.7321], ["O", 0.9635, 0.3917, 0.8892], ["O", 0.7397, 0.8807, 0.661], ["O", 0.0279, 0.3642, 0.5398], ["La", 0.2593, 0.7645, 0.9259], ["La", 0.7275, 0.0346, 0.4905], ["Ga", 0.6574, 0.8514, 0.7899], ["O", 0.633, 0.6182, 0.9819], ["Ga", 0.4556, 0.9186, 0.5551], ["O", 0.8332, 0.6731, 0.9011], ["Ga", 0.6723, 0.2313, 0.5724], ["O", 0.405, 0.6172, 0.7788], ["O", 0.3777, 0.8752, 0.4252], ["O", 0.2729, 0.3041, 0.4456], ["Ga", 0.0909, 0.7075, 0.8364], ["La", 0.2435, 0.4247, 0.8974], ["O", 0.7746, 0.498, 0.7661], ["O", 0.472, 0.8779, 0.7905], ["La", 0.4646, 0.4239, 0.802], ["O", 0.2837, 0.5032, 0.6807], ["Ga", 0.8017, 0.1048, 0.7906], ["Ga", 0.7405, 0.3257, 0.8517], ["La", 0.6027, 0.6713, 0.5447], ["Ga", 0.9243, 0.8055, 0.9139], ["La", 0.9835, 0.4139, 0.7609], ["Ga", 0.3802, 0.7489, 0.8148], ["O", 0.9079, 0.3562, 0.6107], ["O", 0.237, 0.5558, 0.9579], ["O", 0.396, 0.1596, 0.8131], ["O", 0.4757, 0.599, 0.5953], ["Ga", 0.5776, 0.2096, 0.7317], ["O", 0.7107, 0.0471, 0.9624], ["Ga", 0.2446, 0.2154, 0.7987], ["La", 0.4143, 0.2082, 0.4834], ["O", 0.4157, 0.2361, 0.649]]}, "structure_after_r2scan": {"lattice_angstrom": [[10.88, 0.0, 0.0], [0.0, 10.88, 0.0], [0.0, 0.0, 33.026]], "sites_fractional": [["Si", 0.0222, 0.0191, 0.4124], ["Si", 0.2169, 0.234, 0.4073], ["Si", 0.992, 0.4817, 0.4086], ["Si", 0.2724, 0.7769, 0.4146], ["Si", 0.4814, 0.9798, 0.4111], ["Si", 0.7784, 0.2844, 0.4103], ["Si", 0.5359, 0.5135, 0.4159], ["Si", 0.728, 0.735, 0.414], ["Si", 0.1198, 0.3727, 0.3655], ["Si", 0.3728, 0.1253, 0.3715], ["Si", 0.1297, 0.8766, 0.3717], ["Si", 0.3763, 0.6193, 0.3777], ["Si", 0.6303, 0.3796, 0.3696], ["Si", 0.8741, 0.1234, 0.373], ["Si", 0.6223, 0.8715, 0.3709], ["Si", 0.8782, 0.6321, 0.3735], ["Si", 0.9941, 0.2457, 0.3278], ["Si", 0.251, 0.0009, 0.3291], ["Si", 0.0018, 0.753, 0.3305], ["Si", 0.254, 0.5022, 0.3306], ["Si", 0.5003, 0.2505, 0.3304], ["Si", 0.7487, 0.9991, 0.3306], ["Si", 0.4958, 0.7439, 0.3309], ["Si", 0.7555, 0.5063, 0.3294], ["Si", 0.125, 0.125, 0.2882], ["Si", 0.375, 0.375, 0.2882], ["Si", 0.125, 0.625, 0.2882], ["Si", 0.375, 0.875, 0.2882], ["Si", 0.625, 0.125, 0.2882], ["Si", 0.875, 0.375, 0.2882], ["Si", 0.625, 0.625, 0.2882], ["Si", 0.875, 0.875, 0.2882], ["Si", 0.0, 0.0, 0.2471], ["Si", 0.25, 0.25, 0.2471], ["Si", 0.0, 0.5, 0.2471], ["Si", 0.25, 0.75, 0.2471], ["Si", 0.5, 0.0, 0.2471], ["Si", 0.75, 0.25, 0.2471], ["Si", 0.5, 0.5, 0.2471], ["Si", 0.75, 0.75, 0.2471], ["Si", 0.125, 0.375, 0.2059], ["Si", 0.375, 0.125, 0.2059], ["Si", 0.125, 0.875, 0.2059], ["Si", 0.375, 0.625, 0.2059], ["Si", 0.625, 0.375, 0.2059], ["Si", 0.875, 0.125, 0.2059], ["Si", 0.625, 0.875, 0.2059], ["Si", 0.875, 0.625, 0.2059], ["Si", 0.0, 0.25, 0.1647], ["Si", 0.25, 0.0, 0.1647], ["Si", 0.0, 0.75, 0.1647], ["Si", 0.25, 0.5, 0.1647], ["Si", 0.5, 0.25, 0.1647], ["Si", 0.75, 0.0, 0.1647], ["Si", 0.5, 0.75, 0.1647], ["Si", 0.75, 0.5, 0.1647], ["Si", 0.125, 0.125, 0.1235], ["Si", 0.375, 0.375, 0.1235], ["Si", 0.125, 0.625, 0.1235], ["Si", 0.375, 0.875, 0.1235], ["Si", 0.625, 0.125, 0.1235], ["Si", 0.875, 0.375, 0.1235], ["Si", 0.625, 0.625, 0.1235], ["Si", 0.875, 0.875, 0.1235], ["Si", 0.9983, 0.001, 0.0837], ["Si", 0.2549, 0.2481, 0.082], ["Si", 0.0003, 0.5004, 0.081], ["Si", 0.2498, 0.7498, 0.082], ["Si", 0.4999, 0.9992, 0.0803], ["Si", 0.7495, 0.2499, 0.0813], ["Si", 0.5018, 0.4988, 0.0831], ["Si", 0.7499, 0.7476, 0.0811], ["Si", 0.1311, 0.3763, 0.0416], ["Si", 0.379, 0.1264, 0.0376], ["Si", 0.1229, 0.8781, 0.0426], ["Si", 0.38, 0.6257, 0.042], ["Si", 0.623, 0.3752, 0.0402], ["Si", 0.8762, 0.1238, 0.0409], ["Si", 0.6203, 0.8678, 0.0387], ["Si", 0.876, 0.6239, 0.0376], ["Si", 0.0316, 0.2252, 0.0033], ["Si", 0.2306, 0.0146, 0.0007], ["Si", 0.9761, 0.7826, 0.0005], ["Si", 0.2731, 0.4883, 0.0013], ["Si", 0.4786, 0.2796, 0.9965], ["Si", 0.763, 0.9815, 0.0017], ["Si", 0.5204, 0.7169, 0.9962], ["Si", 0.7301, 0.513, 0.9983], ["O", 0.8922, 0.7089, 0.6811], ["Ga", 0.7289, 0.9966, 0.7018], ["La", 0.2471, 0.2392, 0.7028], ["Ga", 0.9249, 0.7394, 0.7366], ["O", 0.9315, 0.6109, 0.8219], ["O", 0.56, 0.285, 0.8535], ["O", 0.3165, 0.2504, 0.898], ["O", 0.8258, 0.3661, 0.7044], ["Ga", 0.9643, 0.9925, 0.8612], ["Ga", 0.694, 0.4678, 0.7157], ["O", 0.882, 0.3865, 0.4218], ["O", 0.3452, 0.9195, 0.6069], ["O", 0.0616, 0.3505, 0.6778], ["O", 0.9574, 0.9674, 0.454], ["O", 0.7914, 0.7633, 0.7695], ["Ga", 0.7372, 0.7126, 0.6555], ["O", 0.6463, 0.587, 0.6786], ["O", 0.5878, 0.2676, 0.5231], ["O", 0.3853, 0.7556, 0.8699], ["O", 0.0464, 0.6021, 0.6188], ["O", 0.2086, 0.7429, 0.4573], ["O", 0.0377, 0.1288, 0.8787], ["O", 0.1898, 0.5689, 0.5309], ["O", 0.9279, 0.0162, 0.8076], ["La", 0.4655, 0.4686, 0.6483], ["O", 0.5431, 0.0413, 0.4518], ["Ga", 0.5596, 0.1884, 0.6428], ["O", 0.0916, 0.6002, 0.8801], ["O", 0.629, 0.7146, 0.8245], ["Ga", 0.7624, 0.6239, 0.8057], ["O", 0.9837, 0.6977, 0.5087], ["O", 0.4062, 0.4985, 0.8674], ["Ga", 0.5332, 0.1183, 0.8279], ["O", 0.8439, 0.0631, 0.7383], ["La", 0.2698, 0.6902, 0.5855], ["O", 0.3515, 0.8662, 0.7057], ["Ga", 0.9017, 0.2971, 0.6604], ["O", 0.1906, 0.7572, 0.8029], ["O", 0.5454, 0.3791, 0.7189], ["O", 0.8632, 0.8765, 0.9841], ["O", 0.7686, 0.2263, 0.8991], ["O", 0.0297, 0.6031, 0.7418], ["O", 0.0315, 0.8405, 0.873], ["O", 0.5244, 0.4373, 0.4596], ["O", 0.7272, 0.2564, 0.4571], ["O", 0.1079, 0.3232, 0.8212], ["Ga", 0.8586, 0.3271, 0.9335], ["La", 0.2883, 0.1578, 0.589], ["O", 0.3933, 0.7703, 0.5384], ["O", 0.8498, 0.9215, 0.5272], ["O", 0.7722, 0.4499, 0.9557], ["Ga", 0.4739, 0.2177, 0.9035], ["O", 0.1848, 0.7683, 0.6572], ["O", 0.461, 0.7392, 0.9513], ["O", 0.0678, 0.1427, 0.5881], ["O", 0.8305, 0.9528, 0.8956], ["Ga", 0.1214, 0.6282, 0.4835], ["La", 0.2332, 0.6829, 0.731], ["Ga", 0.1811, 0.4079, 0.5473], ["O", 0.5923, 0.0972, 0.5979], ["O", 0.4168, 0.1178, 0.7291], ["O", 0.1284, 0.1195, 0.989], ["O", 0.1248, 0.1326, 0.7576], ["Ga", 0.9103, 0.5567, 0.877], ["La", 0.9031, 0.5503, 0.562], ["O", 0.9811, 0.893, 0.6191], ["La", 0.7716, 0.9494, 0.5917], ["Ga", 0.0056, 0.0106, 0.7571], ["Ga", 0.9145, 0.8314, 0.4858], ["Ga", 0.6611, 0.3856, 0.4899], ["Ga", 0.7055, 0.0646, 0.9097], ["O", 0.7682, 0.804, 0.4564], ["O", 0.1827, 0.0565, 0.6596], ["O", 0.616, 0.9287, 0.7383], ["Ga", 0.4464, 0.9545, 0.7403], ["O", 0.2903, 0.2911, 0.5353], ["O", 0.6692, 0.0023, 0.8186], ["O", 0.6173, 0.3337, 0.6168], ["O", 0.273, 0.9415, 0.961], ["O", 0.7523, 0.6996, 0.599], ["O", 0.5501, 0.0712, 0.8856], ["Ga", 0.1345, 0.4744, 0.6462], ["O", 0.8063, 0.1692, 0.5545], ["O", 0.2247, 0.4168, 0.6028], ["O", 0.2752, 0.3454, 0.7625], ["O", 0.8928, 0.1269, 0.6534], ["O", 0.1228, 0.1257, 0.425], ["O", 0.064, 0.5156, 0.4493], ["Ga", 0.9841, 0.2592, 0.8521], ["Ga", 0.2764, 0.9125, 0.6584], ["Ga", 0.0195, 0.7516, 0.6464], ["O", 0.37, 0.3813, 0.9852], ["O", 0.6424, 0.1412, 0.6883], ["O", 0.8421, 0.2585, 0.8176], ["Ga", 0.9483, 0.2502, 0.571], ["O", 0.6309, 0.6265, 0.4286], ["O", 0.6078, 0.8948, 0.5472], ["La", 0.5587, 0.6402, 0.8912], ["O", 0.7326, 0.4967, 0.8533], ["O", 0.378, 0.0617, 0.5351], ["O", 0.0299, 0.7597, 0.9542], ["O", 0.9928, 0.2897, 0.961], ["Ga", 0.0301, 0.0492, 0.6341], ["O", 0.5399, 0.2484, 0.953], ["O", 0.7235, 0.5026, 0.5237], ["O", 0.6288, 0.2, 0.781], ["O", 0.039, 0.8646, 0.7333], ["O", 0.9464, 0.3919, 0.8877], ["O", 0.7178, 0.8843, 0.6605], ["O", 0.016, 0.3729, 0.5395], ["La", 0.2501, 0.7661, 0.9276], ["La", 0.7316, 0.0441, 0.4862], ["Ga", 0.6367, 0.8536, 0.7907], ["O", 0.6286, 0.6164, 0.9828], ["Ga", 0.4423, 0.9242, 0.5557], ["O", 0.8188, 0.6755, 0.9026], ["Ga", 0.6593, 0.2399, 0.572], ["O", 0.3844, 0.6194, 0.7795], ["O", 0.3788, 0.8789, 0.4263], ["O", 0.2721, 0.3082, 0.445], ["Ga", 0.0733, 0.7086, 0.8378], ["La", 0.2178, 0.4189, 0.9014], ["O", 0.7583, 0.5019, 0.7662], ["O", 0.4511, 0.8796, 0.791], ["La", 0.4387, 0.4246, 0.8036], ["O", 0.2666, 0.5159, 0.6799], ["Ga", 0.7798, 0.106, 0.7907], ["Ga", 0.7224, 0.3287, 0.8538], ["La", 0.5855, 0.6745, 0.5457], ["Ga", 0.9087, 0.8086, 0.9165], ["La", 0.9651, 0.4173, 0.7605], ["Ga", 0.3614, 0.7504, 0.8158], ["O", 0.8912, 0.3639, 0.6093], ["O", 0.2297, 0.555, 0.9592], ["O", 0.376, 0.1701, 0.8143], ["O", 0.4588, 0.6052, 0.5971], ["Ga", 0.5578, 0.213, 0.7316], ["O", 0.6983, 0.0445, 0.9634], ["Ga", 0.2231, 0.2164, 0.7971], ["La", 0.408, 0.212, 0.4832], ["O", 0.3999, 0.241, 0.6493]]}, "definitions": "The barrier for holes is the channel's valence edge less the insulator's, and that for electrons is the insulator's conduction edge less the channel's. By our own rule, the glass's valence edge passes over one filled level for every 20 anions, which in oxides usually puts it 0.2 to 0.7 eV under the highest, and with nitrogen can put it further. Its conduction edge passes over up to as many empty levels that are spread over fewer than ten atoms.", "run_times": ["r²SCAN and HSE06 on the channel's crystal in our DFT code (8 atoms): 26 s on 16 vCPUs (Intel Xeon).", "melt, quench and vibrations of the glass with PET-MAD, 6 runs (110 atoms): 2,266 to 2,457 s each on 4 vCPUs (AMD EPYC).", "r²SCAN relaxation of the glass in our DFT code, 6 runs (110 atoms): 172 to 294 s each on 16 vCPUs (AMD EPYC, Intel Xeon).", "levels of the glass in our DFT code, once with HSE06 and twice with dielectric-dependent PBE0, 6 runs (110 atoms): 344 to 837 s each on 16 vCPUs (AMD EPYC, Intel Xeon).", "melt and quench of the insulator on the channel with PET-MAD, 10 runs (229 atoms): 842 to 1,359 s each on 16 vCPUs (AMD EPYC).", "r²SCAN relaxation of the stack in our DFT code, 10 runs (229 atoms): 112 to 418 s each on 16 vCPUs (AMD EPYC, Intel Xeon)."]}